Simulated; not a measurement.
{"formula": "C12H12Cl2N2Pt", "space_group": "C2/c", "property": "electric field gradients and quadrupole couplings", "method": {"name": "r²SCAN+rVV10", "program": "dft", "known_error": "In our tests on 74 crystals, 83 quadrupole couplings of various elements lay typically 10% from the measured ones, and within 25% four times in five, though small ones can be far off."}, "notes": ["The gradients are for atoms at rest. Vzz is the tensor's principal value of largest size. A coupling is the size of eQVzz/h, for the isotope's tabulated quadrupole moment Q (Stone, IAEA, INDC(NDS)-0833, 2021). A site's number counts its element's sites in the structure's order.", "Spin–orbit coupling is left out, which can move the gradients at and beside Pt. In our tests it moved some heavy elements' by next to nothing, and Bi's in Bi₂Se₃ by over half.", "Our tests had no ²H, and no ¹⁴N in a molecule. Where water or a CH₃, NH₃ or NH₄ group turns, a measured coupling is an average, and can be far smaller.", "The remaining notes are on the crystal's structure and ground state.", "In a crystal of molecules, the gap in r²SCAN+rVV10 was typically 35 to 45% narrower than by G₀W₀ in our tests.", "With spin–orbit coupling a gap in r²SCAN+rVV10 is usually too narrow, so it needn't be nearer the real one than the gap without."], "caution": "Some of these results are doubtful; see the notes after them.", "structure": {"cell": {"a": 12.834, "b": 9.09, "c": 11.873, "beta": 120.31}, "sites": [["N", "8f", 0.0657, 0.0369, 0.377], ["H", "8f", 0.0402, 0.3325, 0.8525], ["H", "8f", 0.1576, 0.1588, 0.5444], ["H", "8f", 0.1607, 0.3105, 0.0908], ["H", "8f", 0.1576, 0.4863, 0.745], ["H", "8f", 0.2158, 0.0249, 0.7705], ["H", "8f", 0.2345, 0.3419, 0.7156], ["Pt", "4e", 0, 0.2049, 0.25], ["C", "8f", 0.0346, 0.0988, 0.8207], ["C", "8f", 0.0676, 0.2248, 0.8969], ["C", "8f", 0.1345, 0.0478, 0.5068], ["C", "8f", 0.1365, 0.2123, 0.0312], ["C", "8f", 0.1737, 0.0745, 0.0887], ["C", "8f", 0.2463, 0.445, 0.7677], ["Cl", "8f", 0.0775, 0.385, 0.4079]], "relaxed_in": "r²SCAN+rVV10", "starting_structure": "a measured one from the Crystallography Open Database"}, "values": {"sites": {"N": {"Vzz_1e21_V_per_m2": -2.95, "asymmetry": 0.3, "isotope": "14N", "quadrupole_coupling_size_MHz": 1.46, "highest_NQR_line_MHz": 1.2}, "H1": {"Vzz_1e21_V_per_m2": 2.77, "asymmetry": 0.06, "isotope": "2H", "quadrupole_coupling_size_MHz": 0.192, "highest_NQR_line_MHz": 0.147}, "H2": {"Vzz_1e21_V_per_m2": 2.77, "asymmetry": 0.08, "isotope": "2H", "quadrupole_coupling_size_MHz": 0.191, "highest_NQR_line_MHz": 0.147}, "H3": {"Vzz_1e21_V_per_m2": 2.87, "asymmetry": 0.05, "isotope": "2H", "quadrupole_coupling_size_MHz": 0.198, "highest_NQR_line_MHz": 0.151}, "H4": {"Vzz_1e21_V_per_m2": 2.67, "asymmetry": 0.01, "isotope": "2H", "quadrupole_coupling_size_MHz": 0.184, "highest_NQR_line_MHz": 0.139}, "H5": {"Vzz_1e21_V_per_m2": 2.83, "asymmetry": 0.03, "isotope": "2H", "quadrupole_coupling_size_MHz": 0.195, "highest_NQR_line_MHz": 0.148}, "H6": {"Vzz_1e21_V_per_m2": 2.84, "asymmetry": 0.04, "isotope": "2H", "quadrupole_coupling_size_MHz": 0.196, "highest_NQR_line_MHz": 0.149}, "Pt": {"Vzz_1e21_V_per_m2": null}, "C1": {"Vzz_1e21_V_per_m2": -2.29, "asymmetry": 0.41}, "C2": {"Vzz_1e21_V_per_m2": 3.1, "asymmetry": 0.23}, "C3": {"Vzz_1e21_V_per_m2": -3.0, "asymmetry": 0.81}, "C4": {"Vzz_1e21_V_per_m2": 3.59, "asymmetry": 0.04}, "C5": {"Vzz_1e21_V_per_m2": 3.16, "asymmetry": 0.16}, "C6": {"Vzz_1e21_V_per_m2": 0.96, "asymmetry": 0.56}, "Cl": {"Vzz_1e21_V_per_m2": 20.0, "asymmetry": 0.14, "Vzz_axis": "towards a neighbouring Pt", "isotope": "35Cl", "quadrupole_coupling_size_MHz": 39.5, "highest_NQR_line_MHz": 19.8}}}, "ground_state": {"method": "r²SCAN+rVV10", "program": "dft", "energy_above_hull_meV_per_atom": 192, "magnetic_order": "none"}, "notes_on_the_results": {"notes": ["In 10²¹ V/m², Vzz comes out as +8.18 (asymmetry 0.47) at Pt. That isn't given as a value, since it's what is left of large parts that cancel, on which our codes have disagreed.", "Among the atoms of Cl, Vzz lies along 2 different directions.", "By Löwdin's projections, Cl's p orbital along the axis of Vzz holds 1.62 electrons, and the two across it 1.95 each on average. These counts move charge from anions to cations, so they compare only between sites with like neighbours, and to about 0.03 electron. In our tests such counts followed large changes of a gradient, but not always those of about 10%.", "Where the asymmetry is near 1, Vzz's sign and axis say little."]}, "run_times": {"this_property": ["r²SCAN+rVV10 single point with electric field gradients (58 atoms, 64 k-points): 12 s on 16 vCPUs (AMD EPYC).", "r²SCAN+rVV10 single point (58 atoms, 64 k-points): 48 s on 16 vCPUs (Intel Xeon).", "Together these used 16 vCPU-minutes."]}}